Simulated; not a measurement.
{"formula": "CuScSe2", "space_group": "C2/m", "property": "Bader charges", "method": {"name": "r²SCAN, with Bader's analysis of the density", "program": "our DFT code", "known_error": "In our tests on over 100 crystals, our DFT code's and VASP's mean charges of an element differed by 0.01 e in the median, and by about 0.3 e at most, in perchlorates, where our DFT code's match a calculation with all the electrons."}, "notes": ["A Bader charge is not an oxidation state: in a salt it's usually smaller, and in an alloy it also counts how the atoms share the space.", "Our own script averages the atoms' charges, and gives any maximum of the density on a bond between two like atoms of a non-metal or metalloid to those atoms.", "The remaining notes are on the crystal's structure and ground state.", "r²SCAN puts Cu's and Ag's filled d levels too high, so such a compound's gap is typically 0.6 to 1.1 eV too narrow, and can close."], "structure": {"cell": {"a": 14.279, "b": 3.897, "c": 6.72, "beta": 117.37}, "sites": [["Cu", "4i", 0.061, 0, 0.3972], ["Sc", "4i", 0.2572, 0, 0.2658], ["Se", "4i", 0.1302, 0, 0.8047], ["Se", "4i", 0.3734, 0, 0.7131]], "relaxed_in": "r²SCAN", "starting_structure": "a calculated one from the Materials Project"}, "values": {"mean_charges_e": {"Cu": 0.41, "Sc": 1.77, "Se": -1.09}, "mean_basin_volumes_Å3": {"Cu": 13.9, "Sc": 10.8, "Se": 29.2}}, "ground_state": {"method": "r²SCAN", "program": "our DFT code", "energy_above_hull_meV_per_atom": 0, "magnetic_order": "none"}, "run_times": {"this_property": ["Our DFT code, r²SCAN single point with Bader charges (8 atoms, 240 k-points): 21 s on 4 vCPUs (AMD EPYC)."]}}